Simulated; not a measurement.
{"formula": "Ag2HgS2", "space_group": "P2_1/c", "property": "band gap under pressure", "method": {"name": "r²SCAN, from cells of slightly less and more volume with the shape and atoms relaxed, at 0 K", "program": "dft", "known_error": "In our tests of r²SCAN on nine mostly stiff crystals without moments, the gap's dE/d ln V was on average 1.0 eV from the measured one and its dE/dP 7 meV per GPa, though a soft crystal's error per GPa can be many times that."}, "notes": ["The slopes leave out spin–orbit coupling, which can change them.", "The remaining notes are on the crystal's structure and ground state.", "A real form can lie above another if it is made at high pressure or temperature. DFT can also misrank two forms, as r²SCAN puts rutile above anatase, and hcp Co above bcc.", "r²SCAN puts Cu's and Ag's filled d levels too high, so such a compound's gap is typically 0.6 to 1.1 eV too narrow, and can close."], "caution": "The crystal's structure or ground state is in some doubt; see the notes after the results.", "structure": {"cell": {"a": 4.128, "b": 7.926, "c": 6.727, "beta": 109.4}, "sites": [["Ag", "4e", 0.381, 0.1489, 0.5959], ["Hg", "2a", 0, 0, 0], ["S", "4e", 0.1904, 0.6265, 0.2354]], "relaxed_in": "r²SCAN", "starting_structure": "a measured one from the Crystallography Open Database"}, "values": {"gap_slope_with_pressure_meV_per_GPa": 37.7, "gap_slope_with_log_volume_eV": -2.13, "least_direct_gap_slope_with_log_volume_eV": -2.15, "hydrostatic_bulk_modulus_GPa": 56.5}, "ground_state": {"method": "r²SCAN", "program": "dft", "energy_above_hull_meV_per_atom": 12, "band_gap_eV": 0.88, "band_gap_with_spin_orbit_eV": 0.88, "magnetic_order": "none"}, "notes_on_the_results": {"notes": ["With 2% less and more volume (steps of 0.02 in ln V), and the shape and atoms relaxed, the pressure changes by +1.17 and −1.09 GPa, which is a bulk modulus of 56.5 GPa. Each 1% of volume changes a by 0.46%, b by −0.07% and c by 0.85%, and the angles too.", "The r²SCAN gap changes by +43 meV when squeezed and by −42 meV when stretched, so dE/d ln V is −2.13 eV and dE/dP is 37.7 meV per GPa.", "The least direct gap changes by +44 meV when squeezed and by −42 meV when stretched, so its dE/d ln V is −2.15 eV and its dE/dP is 38.1 meV per GPa.", "The remaining notes are on the crystal's structure and ground state.", "The crystal lies 12 meV per atom above another structure of this formula, one from Alexandria in space group C2/m."]}, "run_times": {"this_property": ["r²SCAN relaxation in a fixed cell, 9 runs (10 atoms, 216 k-points): from 9 s (1 step) to 19 s (4 steps) on 16 vCPUs (AMD EPYC), summing to 2.1 min.", "r²SCAN single point with band energies, 2 runs (10 atoms, 108 k-points, bands at 72 k-points): 21 to 22 s each on 4 vCPUs (AMD EPYC).", "r²SCAN single point with band energies (10 atoms, 108 k-points, bands at 72 k-points): 9 s on 16 vCPUs (AMD EPYC).", "Together these used 39 vCPU-minutes."]}}